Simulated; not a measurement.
{"formula": "HfRhAu2", "space_group": "P4/nmm", "property": "orbital make-up of the electronic states", "method": {"name": "r²SCAN, with Löwdin's projections of the states", "program": "our DFT code", "known_error": "In our tests on 61 crystals, our DFT code and VASP agreed within 0.05 eV on a centre and 1 point on a share nine times in ten, but another choice of orbitals often changes a share by 10 to 60% of itself, and typically moves a centre by 0.1 eV, or by 0.3 for an early metal's d and 0.7 for a metal's p."}, "notes": ["Our DFT code projects the states on free atoms' orbitals, made orthogonal by Löwdin's method, and our own script averages over energy, so counts and shares are approximate.", "A shell's centre is the mean energy of the middle 80% of its filled states, over all its element's atoms, and its marks are the means around their 10% and 90% points. Its count includes its share of the bonds, so a formally empty shell has one too.", "Energies are from the Fermi level, and states are counted down to −12 eV, or −17 for Hf 5d. A shell may have gaps between its marks, so its centre is a mean and needn't be a level. Weight in a distant band can pull a mark far out, and the centre too.", "Densities of states are of both spins, and are converged to about 5%, except beside narrow peaks and in dips. Those at the Fermi level are averaged over about 0.1 eV, so beside a steep edge they take in its tail.", "The rest of the states lies in shells that aren't named, such as most elements' outer s, or in no orbital, as between the atoms. Most metals' empty p shells aren't projected on, so their neighbours' counts and shares take in part of that weight.", "These states are calculated without spin–orbit coupling, which would split Au 5d and Hf 5d."], "values": {"filled_shells": {"Hf 5d": {"electrons_per_atom": 2.9, "centre_eV": -3.14, "lower_mark_eV": -6.4, "upper_mark_eV": -0.6}, "Rh 4d": {"electrons_per_atom": 8.3, "centre_eV": -2.58, "lower_mark_eV": -5.0, "upper_mark_eV": -1.2}, "Au 5d": {"electrons_per_atom": 9.6, "centre_eV": -5.0, "lower_mark_eV": -6.6, "upper_mark_eV": -2.8}}, "states_at_the_fermi_level_per_eV_per_atom": 0.45, "mean_states_per_eV_per_atom_in_ranges_from_the_fermi_level": {"−1.5 to 0 eV": 0.61, "−0.3 to 0 eV": 0.47, "0 to 0.3 eV": 0.47, "0 to 1.5 eV": 0.41}, "shares_at_the_fermi_level_percent": {"Hf 5d": 40, "Rh 4d": 19, "Au 5d": 10, "the rest": 31}, "states_at_the_fermi_level_per_eV_per_atom_of_its_element": {"Hf 5d": 0.72, "Rh 4d": 0.35, "Au 5d": 0.093}}, "structure": {"origin_choice": 2, "cell": {"a": 4.152, "c": 7.915}, "sites": [["Hf", "2c", 0.25, 0.25, 0.2214], ["Rh", "2a", 0.75, 0.25, 0], ["Au", "2b", 0.75, 0.25, 0.5], ["Au", "2c", 0.25, 0.25, 0.7584]], "relaxed_in": "r²SCAN", "starting_structure": "a calculated one from the Alexandria database"}, "ground_state": {"method": "r²SCAN", "program": "our DFT code", "energy_above_hull_meV_per_atom": 0, "magnetic_order": "none"}, "notes_on_the_results": {"notes": ["Within 1.5 eV of the Fermi level the density of states, per eV and atom and averaged over about 0.1 eV, is highest (1.37) at −1.40 eV. Within 1.5 eV of the Fermi level it is lowest (0.23) at +0.60 eV."]}, "run_times": {"this_property": ["Our DFT code, r²SCAN single point with density of states (8 atoms, 405 k-points, 2,304-point k-mesh for the density of states): 17 s on 16 vCPUs (Intel Xeon)."]}}